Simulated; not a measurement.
{"material": "amorphous Si₄₈Se₃₂Te₂₀", "family": "selector and phase-change alloys", "design": {"base": "Si", "second": "Se", "second_percent": 32, "third": "Te", "third_percent": 20, "fourth": null, "fourth_percent": 0}, "nominal_atomic_percent": {"Se": 32.0, "Si": 48.0, "Te": 20.0}, "method": "One cell of this glass, which learned potentials quenched from the melt and DFT then relaxed. One cell's values scatter about the glass's. The melts were cooled under a load, which was chosen to bring six trial glasses near their measured densities. So fast a quench leaves more disorder than a real glass has, and the composition may really crystallise or unmix. VASP then calculated the cells in r²SCAN+rVV10 at one k-point, without spin. A cell counts as relaxed if no force is over 0.15 eV/Å. A learned potential proposes how the ions follow a strain or a field, and directions in which it slides are pinned. That can leave one cell's modulus a fifth too high. The moduli are Voigt's averages, an upper bound. Neighbours are counted within 0.4 Å of the sum of their covalent radii but not across four-membered rings, and their means are over the atoms. The mean bond length averages each kind of bond's median. The formation energy is from the elements' crystals and molecules, whose runs had their own cutoff and k-meshes, with no correction. The electrons' responses are plain r²SCAN's. The spectrum is of independent electrons on a finer mesh, with the empty bands raised by HSE06's shift. Tauc's line is fitted where α is 100,000 to 400,000 per cm. The index is at 1550 nm, from that spectrum alone. The index leaves out the defects' absorption, below the Tauc gap or under 0.25 eV in r²SCAN. A nearly gapless cell's index can be a fifth from the others'.", "check_against_measurements": {"summary": "Against measurements on chalcogenide films and glasses, this method's mean error, and its root-mean-square error in a change, were: density 3% low and 4% (32 cases, and 1 with no value); Young's modulus 14% low and 20% (32 cases); index 7% high and 11% (18 cases); dielectric constant κ 4% high and 24% (8 cases, and 2 with no value); Tauc gap 22% low and 29% (27 cases). Over amorphous materials of all sorts, they were 1% high and 2% for 50 bond lengths, and 1% high and 13% for 53 coordination numbers. Between like materials the Tauc gap did no better than predicting no change. There were too few cases to judge dielectric constant κ. No formation energy or thermal conductivity was compared.", "properties": {"density": {"bar": "met", "least_change_taken_as_resolved": "10%"}, "Young's modulus": {"bar": "missed, with an error in a change of 20%, against a bar of 13% and 44% for predicting no change", "least_change_taken_as_resolved": "22%"}, "refractive index": {"bar": "missed, with an error in a change of 11%, against a bar of 3.5% and 22% for predicting no change", "least_change_taken_as_resolved": "13%"}, "mean bond length": {"bar": "missed, with an error in a change of 2.7% among films, against a bar of 2% and 22% for predicting no change", "least_change_taken_as_resolved": "4%"}, "mean coordination number": {"bar": "missed, with an error in a change of 13% (15% among films), against a bar of 10% and 69% for predicting no change", "least_change_taken_as_resolved": "17%"}}, "failed": {"Tauc gap, between like materials": "an error in a change of 29%, against a bar of 9% and 24% for predicting no change"}}, "atoms_in_the_cell": {"Se": 32, "Si": 48, "Te": 20}, "density_g_per_cm3": 3.567, "youngs_modulus_gpa": 27.859, "mean_coordination": 2.98, "mean_bond_length_angstrom": 2.385, "formation_energy_ev_per_atom": -0.135, "static_dielectric_constant": 8.772, "refractive_index": 2.66, "tauc_gap_ev": 1.565, "bulk_modulus_gpa": 21.063, "shear_modulus_gpa": 10.886, "electronic_dielectric_constant": 6.832, "hse06_gap_between_levels_at_gamma_ev": 1.386, "failures": [], "structure_from_the_learned_potential": {"cubic_cell_side_angstrom": 14.401, "positions_angstrom": {"Se": [[0.922, 14.205, 14.26], [6.931, 0.528, 6.82], [4.26, 7.691, 5.455], [7.619, 9.544, 5.489], [7.845, 6.752, 12.845], [4.284, 4.594, 14.028], [10.352, 13.606, 1.023], [4.498, 10.333, 3.304], [1.659, 9.694, 6.178], [9.996, 1.466, 8.627], [2.545, 3.461, 9.005], [2.467, 11.353, 9.578], [5.274, 11.703, 12.067], [13.971, 8.57, 10.306], [7.191, 12.637, 4.004], [6.297, 8.355, 10.146], [0.0, 3.771, 3.694], [4.859, 11.39, 6.819], [13.363, 2.713, 8.674], [6.119, 6.816, 2.403], [10.157, 8.181, 9.39], [1.138, 1.322, 5.98], [13.553, 4.832, 12.748], [8.141, 11.78, 8.473], [12.692, 9.014, 6.741], [2.74, 1.43, 2.459], [1.734, 10.169, 0.771], [2.267, 6.267, 11.094], [2.353, 12.769, 4.126], [4.675, 13.189, 1.004], [6.284, 4.182, 10.536], [9.049, 10.454, 12.173]], "Si": [[7.189, 4.081, 8.423], [9.32, 8.027, 5.38], [1.401, 1.952, 0.568], [5.909, 2.595, 7.102], [1.904, 2.685, 4.331], [5.83, 14.249, 4.869], [2.811, 0.239, 7.205], [6.784, 12.759, 1.737], [1.529, 13.288, 8.663], [11.989, 9.941, 4.758], [5.594, 3.544, 4.928], [3.793, 1.119, 12.418], [9.5, 3.713, 8.456], [4.072, 8.362, 13.713], [3.79, 9.926, 5.432], [8.25, 0.088, 1.112], [11.246, 0.847, 2.338], [3.935, 13.213, 5.744], [5.173, 0.801, 14.337], [4.216, 6.351, 12.507], [1.104, 4.114, 11.835], [0.692, 0.074, 10.503], [2.109, 13.921, 12.289], [4.796, 2.487, 1.616], [5.842, 9.944, 13.464], [13.9, 2.359, 1.963], [8.096, 1.749, 2.812], [9.119, 10.777, 6.786], [7.011, 5.133, 3.794], [10.612, 10.136, 10.525], [0.95, 8.036, 12.024], [6.197, 6.352, 11.279], [12.937, 13.427, 10.944], [4.343, 8.062, 3.187], [7.397, 8.88, 12.102], [5.884, 1.725, 3.521], [12.54, 9.645, 11.768], [2.711, 3.09, 13.232], [2.953, 11.716, 11.81], [14.119, 6.904, 13.653], [4.034, 1.843, 8.382], [2.791, 8.146, 1.308], [10.479, 8.919, 7.254], [0.772, 11.607, 5.317], [8.443, 5.905, 5.519], [0.728, 2.478, 10.11], [2.318, 9.72, 12.974], [11.55, 2.354, 10.073]], "Te": [[6.803, 6.304, 7.384], [13.832, 10.809, 3.335], [10.854, 8.159, 3.382], [10.631, 12.019, 5.163], [10.51, 4.582, 10.592], [13.527, 0.061, 2.935], [13.403, 11.768, 12.852], [3.323, 4.632, 4.845], [5.201, 0.667, 10.321], [13.915, 12.749, 7.185], [10.912, 12.417, 9.428], [7.366, 10.395, 1.057], [1.012, 6.33, 1.335], [11.922, 1.048, 12.165], [11.674, 3.04, 1.092], [10.497, 4.675, 6.337], [7.477, 0.997, 13.32], [9.941, 1.286, 4.423], [11.965, 8.197, 13.801], [8.068, 4.048, 1.744]]}}, "structure_relaxed_by_dft": {"cubic_cell_side_angstrom": 14.41, "positions_angstrom": {"Se": [[0.944, 14.141, 14.281], [6.923, 0.607, 6.84], [4.356, 7.677, 5.436], [7.686, 9.602, 5.431], [7.887, 6.762, 12.825], [4.181, 4.603, 14.167], [10.292, 13.635, 0.989], [4.56, 10.32, 3.275], [1.754, 9.652, 6.205], [9.982, 1.474, 8.611], [2.525, 3.442, 9.01], [2.489, 11.373, 9.584], [5.311, 11.703, 12.079], [13.974, 8.552, 10.304], [7.155, 12.644, 4.025], [6.129, 8.379, 10.265], [14.358, 3.693, 3.691], [4.945, 11.403, 6.799], [13.383, 2.66, 8.677], [6.001, 6.682, 2.314], [10.054, 8.239, 9.326], [1.15, 1.292, 5.968], [13.539, 4.89, 12.746], [8.235, 11.964, 8.322], [12.733, 8.947, 6.728], [2.74, 1.364, 2.473], [1.681, 10.182, 0.745], [2.285, 6.224, 11.102], [2.396, 12.74, 4.151], [4.646, 13.162, 0.994], [6.159, 4.21, 10.541], [9.044, 10.489, 12.124]], "Si": [[7.126, 4.142, 8.455], [9.334, 8.033, 5.367], [1.407, 1.892, 0.561], [5.868, 2.669, 7.111], [1.893, 2.662, 4.308], [5.842, 14.299, 4.875], [2.821, 0.229, 7.205], [6.763, 12.832, 1.758], [1.541, 13.31, 8.687], [12.07, 9.871, 4.728], [5.539, 3.568, 4.935], [3.797, 1.118, 12.442], [9.417, 3.7, 8.445], [4.096, 8.403, 13.75], [3.872, 9.926, 5.415], [8.212, 0.163, 1.137], [11.229, 0.807, 2.345], [3.971, 13.227, 5.761], [5.119, 0.812, 14.401], [4.19, 6.348, 12.597], [1.079, 4.105, 11.866], [0.706, 0.067, 10.539], [2.138, 13.915, 12.306], [4.727, 2.509, 1.628], [5.888, 9.969, 13.514], [13.917, 2.297, 1.935], [8.112, 1.788, 2.872], [9.208, 10.836, 6.704], [6.956, 5.175, 3.842], [10.611, 10.16, 10.479], [0.989, 8.043, 12.0], [6.162, 6.35, 11.359], [12.98, 13.445, 10.959], [4.353, 8.048, 3.171], [7.403, 8.899, 12.123], [5.88, 1.759, 3.522], [12.548, 9.669, 11.729], [2.697, 3.075, 13.262], [2.99, 11.725, 11.812], [14.157, 6.942, 13.651], [4.025, 1.843, 8.374], [2.802, 8.198, 1.324], [10.502, 8.943, 7.208], [0.839, 11.562, 5.367], [8.358, 5.974, 5.554], [0.728, 2.449, 10.126], [2.347, 9.733, 12.978], [11.554, 2.347, 10.053]], "Te": [[6.911, 6.449, 7.541], [13.969, 10.692, 3.356], [10.878, 8.092, 3.374], [10.77, 11.998, 5.052], [10.504, 4.58, 10.55], [13.517, 14.383, 2.865], [13.414, 11.762, 12.859], [3.267, 4.658, 4.769], [5.171, 0.636, 10.322], [13.941, 12.676, 7.231], [10.909, 12.471, 9.465], [7.442, 10.504, 1.056], [1.039, 6.377, 1.33], [11.92, 1.053, 12.161], [11.684, 3.021, 1.12], [10.32, 4.566, 6.245], [7.42, 1.054, 13.356], [9.935, 1.162, 4.459], [12.022, 8.266, 13.819], [8.269, 4.128, 1.936]]}}, "run_times": ["melt and quench on a learned NEP in LAMMPS, and an anneal on PET-MAD-S 1.6, 6 runs (100 atoms): 922 to 1,605 s each on 4 vCPUs (AMD EPYC).", "r²SCAN+rVV10 relaxation in VASP, 6 runs (100 atoms): 298 to 776 s each on 16 vCPUs (AMD EPYC, Intel Xeon).", "r²SCAN response to a field in VASP, 4 runs (100 atoms): 1,409 to 2,392 s each on 16 vCPUs (AMD EPYC).", "r²SCAN+rVV10 force constants in VASP, 4 runs (100 atoms): 327 to 518 s each on 16 vCPUs (Intel Xeon).", "r²SCAN+rVV10 elastic constants in VASP, 6 runs (100 atoms): 694 to 1,264 s each on 16 vCPUs (AMD EPYC, Intel Xeon).", "HSE06 levels in VASP, 4 runs (100 atoms): 99 to 231 s each on 16 vCPUs (AMD EPYC, Intel Xeon).", "r²SCAN optical spectrum in VASP, 4 runs (100 atoms): 353 to 601 s each on 16 vCPUs (AMD EPYC)."]}